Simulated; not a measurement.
{"material": "amorphous Ge₂₇Se₂₆Te₂₆S₂₁", "family": "selector and phase-change alloys", "design": {"base": "Se", "second": "Ge", "second_percent": 27, "third": "Te", "third_percent": 26, "fourth": "S", "fourth_percent": 21}, "nominal_atomic_percent": {"Ge": 27.0, "S": 21.0, "Se": 26.0, "Te": 26.0}, "method": "One cell of this glass, which learned potentials quenched from the melt and DFT then relaxed. One cell's values scatter about the glass's. The melts were cooled under a load, which was chosen to bring six trial glasses near their measured densities. So fast a quench leaves more disorder than a real glass has, and the composition may really crystallise or unmix. VASP then calculated the cells in r²SCAN+rVV10 at one k-point, without spin. A cell counts as relaxed if no force is over 0.15 eV/Å. A learned potential proposes how the ions follow a strain or a field, and directions in which it slides are pinned. That can leave one cell's modulus a fifth too high. The moduli are Voigt's averages, an upper bound. Neighbours are counted within 0.4 Å of the sum of their covalent radii but not across four-membered rings, and their means are over the atoms. The mean bond length averages each kind of bond's median. The formation energy is from the elements' crystals and molecules, whose runs had their own cutoff and k-meshes, with no correction. The electrons' responses are plain r²SCAN's. The spectrum is of independent electrons on a finer mesh, with the empty bands raised by HSE06's shift. Tauc's line is fitted where α is 100,000 to 400,000 per cm. The index is at 1550 nm, from that spectrum alone. The index leaves out the defects' absorption, below the Tauc gap or under 0.25 eV in r²SCAN. A nearly gapless cell's index can be a fifth from the others'.", "check_against_measurements": {"summary": "Against measurements on chalcogenide films and glasses, this method's mean error, and its root-mean-square error in a change, were: density 3% low and 4% (32 cases, and 1 with no value); Young's modulus 14% low and 20% (32 cases); index 7% high and 11% (18 cases); dielectric constant κ 4% high and 24% (8 cases, and 2 with no value); Tauc gap 22% low and 29% (27 cases). Over amorphous materials of all sorts, they were 1% high and 2% for 50 bond lengths, and 1% high and 13% for 53 coordination numbers. Between like materials the Tauc gap did no better than predicting no change. There were too few cases to judge dielectric constant κ. No formation energy or thermal conductivity was compared.", "properties": {"density": {"bar": "met", "least_change_taken_as_resolved": "10%"}, "Young's modulus": {"bar": "missed, with an error in a change of 20%, against a bar of 13% and 44% for predicting no change", "least_change_taken_as_resolved": "22%"}, "refractive index": {"bar": "missed, with an error in a change of 11%, against a bar of 3.5% and 22% for predicting no change", "least_change_taken_as_resolved": "13%"}, "mean bond length": {"bar": "missed, with an error in a change of 2.7% among films, against a bar of 2% and 22% for predicting no change", "least_change_taken_as_resolved": "4%"}, "mean coordination number": {"bar": "missed, with an error in a change of 13% (15% among films), against a bar of 10% and 69% for predicting no change", "least_change_taken_as_resolved": "17%"}}, "failed": {"Tauc gap, between like materials": "an error in a change of 29%, against a bar of 9% and 24% for predicting no change"}}, "atoms_in_the_cell": {"Ge": 27, "S": 21, "Se": 26, "Te": 26}, "density_g_per_cm3": 4.201, "youngs_modulus_gpa": 17.565, "mean_coordination": 2.62, "mean_bond_length_angstrom": 2.436, "formation_energy_ev_per_atom": -0.142, "static_dielectric_constant": 12.338, "refractive_index": 2.753, "tauc_gap_ev": 1.075, "bulk_modulus_gpa": 12.843, "shear_modulus_gpa": 6.904, "electronic_dielectric_constant": 7.743, "hse06_gap_between_levels_at_gamma_ev": 1.291, "failures": [], "structure_from_the_learned_potential": {"cubic_cell_side_angstrom": 14.657, "positions_angstrom": {"Ge": [[7.186, 6.496, 2.527], [1.264, 13.779, 9.354], [13.73, 1.349, 2.114], [1.417, 7.054, 5.298], [3.149, 4.126, 14.252], [7.183, 1.397, 8.533], [1.583, 2.009, 8.687], [12.695, 2.684, 13.467], [7.071, 12.469, 5.371], [11.746, 5.391, 14.289], [2.708, 1.26, 1.561], [1.903, 4.831, 7.68], [9.973, 13.934, 9.721], [9.876, 5.328, 4.607], [1.042, 11.794, 12.091], [11.984, 2.689, 4.128], [13.74, 9.711, 4.115], [4.684, 8.238, 4.508], [7.445, 9.576, 6.342], [11.164, 4.652, 7.033], [11.587, 8.515, 1.571], [6.223, 14.582, 2.288], [13.472, 11.311, 0.762], [9.913, 11.295, 13.857], [8.588, 7.194, 13.765], [5.503, 3.403, 2.275], [3.094, 10.93, 10.136]], "S": [[9.386, 1.272, 8.891], [13.14, 9.217, 0.118], [13.732, 3.443, 2.883], [10.083, 3.534, 3.297], [6.04, 7.844, 6.267], [11.859, 5.992, 5.369], [3.201, 12.398, 11.846], [12.059, 0.567, 3.378], [7.12, 1.907, 2.596], [11.561, 9.456, 3.577], [10.763, 3.366, 14.376], [3.431, 6.383, 4.6], [2.948, 4.481, 12.055], [6.276, 4.884, 3.755], [3.134, 6.527, 8.244], [6.435, 11.448, 7.235], [0.572, 5.089, 5.906], [2.426, 0.761, 10.336], [13.434, 0.888, 14.594], [8.982, 4.612, 6.52], [14.399, 13.031, 10.8]], "Se": [[10.37, 10.804, 11.647], [3.274, 2.913, 7.328], [4.478, 14.522, 0.684], [11.474, 12.576, 0.506], [3.388, 2.856, 3.177], [1.023, 0.063, 2.7], [11.423, 5.626, 9.191], [1.209, 9.675, 10.992], [0.221, 7.761, 3.385], [0.187, 0.372, 7.678], [8.358, 5.433, 0.751], [0.837, 12.077, 14.405], [2.529, 12.133, 8.195], [5.47, 3.809, 14.607], [12.178, 2.55, 6.505], [14.352, 11.679, 2.92], [0.459, 3.953, 9.38], [1.889, 2.125, 14.196], [7.787, 10.57, 4.178], [10.735, 6.806, 12.716], [6.419, 3.409, 9.6], [5.619, 8.245, 2.251], [7.969, 12.69, 14.008], [8.904, 7.354, 3.887], [13.882, 4.721, 13.485], [12.009, 6.237, 1.832]], "Te": [[8.391, 13.217, 1.901], [6.657, 1.592, 5.998], [5.317, 9.691, 9.843], [9.166, 9.294, 0.81], [5.492, 0.642, 12.088], [12.594, 1.941, 11.019], [4.926, 13.797, 4.494], [8.153, 3.805, 11.384], [8.185, 12.24, 10.617], [11.358, 14.3, 11.873], [1.422, 8.468, 7.484], [3.893, 11.808, 2.698], [5.985, 7.028, 12.799], [2.294, 5.939, 1.218], [5.936, 13.983, 9.657], [5.695, 9.709, 12.588], [7.984, 1.349, 12.77], [11.809, 12.806, 8.267], [1.52, 7.715, 13.921], [14.085, 10.408, 6.525], [9.66, 9.123, 7.666], [3.087, 6.868, 11.804], [9.22, 6.896, 9.385], [3.121, 10.3, 4.832], [10.592, 11.869, 6.012], [8.913, 14.252, 5.57]]}}, "structure_relaxed_by_dft": {"cubic_cell_side_angstrom": 14.682, "positions_angstrom": {"Ge": [[7.164, 6.509, 2.512], [1.22, 13.753, 9.425], [13.775, 1.367, 2.063], [1.428, 7.089, 5.326], [3.143, 4.076, 14.209], [7.229, 1.494, 8.476], [1.541, 1.972, 8.722], [12.706, 2.696, 13.446], [7.102, 12.492, 5.441], [11.789, 5.427, 14.31], [2.734, 1.196, 1.468], [1.857, 4.822, 7.704], [9.944, 13.962, 9.769], [9.907, 5.334, 4.598], [1.006, 11.789, 12.154], [12.027, 2.72, 4.086], [13.753, 9.718, 4.143], [4.709, 8.237, 4.545], [7.447, 9.566, 6.367], [11.275, 4.686, 7.01], [11.579, 8.548, 1.607], [6.243, 14.594, 2.282], [13.48, 11.345, 0.796], [9.871, 11.374, 13.885], [8.658, 7.269, 13.834], [5.528, 3.386, 2.173], [3.041, 10.86, 10.213]], "S": [[9.429, 1.277, 8.867], [13.153, 9.237, 0.169], [13.76, 3.473, 2.804], [10.103, 3.541, 3.272], [6.063, 7.808, 6.313], [11.915, 6.011, 5.295], [3.182, 12.346, 11.902], [12.13, 0.584, 3.374], [7.168, 1.905, 2.471], [11.568, 9.44, 3.639], [10.785, 3.407, 14.371], [3.447, 6.381, 4.642], [2.881, 4.559, 12.04], [6.276, 4.853, 3.697], [3.075, 6.517, 8.302], [6.407, 11.41, 7.257], [0.544, 5.122, 5.907], [2.395, 0.726, 10.378], [13.444, 0.89, 14.575], [9.082, 4.585, 6.535], [14.366, 13.072, 10.908]], "Se": [[10.229, 10.856, 11.66], [3.229, 2.896, 7.361], [4.524, 14.478, 0.633], [11.492, 12.624, 0.489], [3.423, 2.806, 3.072], [1.028, 0.067, 2.651], [11.53, 5.741, 9.127], [1.108, 9.658, 11.06], [0.228, 7.781, 3.401], [0.154, 0.309, 7.724], [8.371, 5.469, 0.749], [0.853, 12.013, 14.476], [2.469, 12.09, 8.276], [5.476, 3.724, 14.515], [12.302, 2.583, 6.45], [14.359, 11.691, 2.965], [0.364, 3.912, 9.368], [1.898, 2.054, 14.123], [7.768, 10.592, 4.197], [10.771, 6.856, 12.74], [6.481, 3.482, 9.605], [5.633, 8.301, 2.277], [7.975, 12.808, 14.106], [8.869, 7.34, 3.916], [13.916, 4.735, 13.481], [11.996, 6.257, 1.84]], "Te": [[8.464, 13.278, 2.0], [6.731, 1.654, 5.929], [5.264, 9.601, 9.887], [9.164, 9.364, 0.851], [5.47, 0.75, 12.043], [12.593, 1.944, 11.004], [4.982, 13.886, 4.537], [8.27, 3.813, 11.364], [8.085, 12.331, 10.641], [11.353, 14.344, 11.935], [1.409, 8.457, 7.541], [3.922, 11.824, 2.793], [6.086, 7.052, 12.974], [2.433, 5.912, 1.207], [5.915, 14.142, 9.591], [5.856, 9.745, 12.563], [8.039, 1.286, 12.654], [11.774, 12.759, 8.369], [1.524, 7.706, 13.998], [14.184, 10.495, 6.5], [9.599, 9.227, 7.841], [3.18, 6.946, 11.952], [9.254, 6.845, 9.348], [3.13, 10.274, 4.904], [10.555, 11.847, 6.069], [8.984, 14.255, 5.582]]}}, "run_times": ["melt and quench on a learned NEP in LAMMPS, and an anneal on PET-MAD-S 1.6, 6 runs (100 atoms): 989 to 1,178 s each on 4 vCPUs (AMD EPYC).", "r²SCAN+rVV10 relaxation in VASP, 6 runs (100 atoms): 787 to 1,334 s each on 16 vCPUs (AMD EPYC, Intel Xeon).", "r²SCAN response to a field in VASP, 4 runs (100 atoms): 2,172 to 6,740 s each on 16 vCPUs (AMD EPYC).", "r²SCAN+rVV10 force constants in VASP, 4 runs (100 atoms): 584 to 649 s each on 16 vCPUs (AMD EPYC, Intel Xeon).", "r²SCAN+rVV10 elastic constants in VASP, 6 runs (100 atoms): 798 to 1,994 s each on 16 vCPUs (AMD EPYC, Intel Xeon).", "HSE06 levels in VASP, 4 runs (100 atoms): 144 to 190 s each on 16 vCPUs (AMD EPYC, Intel Xeon).", "r²SCAN optical spectrum in VASP, 4 runs (100 atoms): 410 to 1,403 s each on 16 vCPUs (AMD EPYC, Intel Xeon)."]}